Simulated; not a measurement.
{"formula": "Tl2SrO4", "space_group": "Pnma", "property": "relaxed structure and formation energy", "method": {"name": "r²SCAN", "program": "our DFT code", "known_error": "On oxides and halides in our tests, it missed measured formation enthalpies by 0.07 eV per atom and volumes by 1% on average. Its competing phases and elements may have used any of our builds. Put on one zero, their energies agreed within 0.13 meV per atom in nine of ten, but about one magnetic run in fifty ended in another state."}, "notes": ["A learned potential took the relaxation's first steps, and DFT finished it. No distortion of lower symmetry was looked for, except any that an order of spins or orbitals brings, so the crystal may be unstable against one.", "The values with spin–orbit coupling rest on a further run, with no atom moved. All the others leave it out. In our tests on six compounds, our DFT code and VASP differed by 0.01 eV per atom on average in the coupling's effect on the formation energy.", "The hull is built from a list of measured and predicted phases of these elements, in the same method. Most of those were relaxed by a learned potential and then loosely by DFT, which in a few left the potential's cell as it was.", "Without spin–orbit coupling, which lowers free atoms of Tl, Pb, Bi and Po, the cohesive energy is too high.", "A label such as Tl1 counts that element's sites, in the structure's order.", "The formation energy is relative to hcp Tl, fcc Sr (ferromagnetic in r²SCAN, unlike the real metal; the moments lower that metal by about 8 meV per Sr atom) and O₂ molecules."], "caution": "Some of these results are doubtful; see the notes after them.", "structure": {"cell": {"a": 10.076, "b": 3.43, "c": 11.767}, "sites": [["Tl", "4c", 0.0769, 0.25, 0.3907], ["Tl", "4c", 0.0789, 0.25, 0.8917], ["Sr", "4c", 0.246, 0.25, 0.1514], ["O", "4c", 0.0864, 0.25, 0.5745], ["O", "4c", 0.2883, 0.25, 0.8211], ["O", "4c", 0.3748, 0.25, 0.5233], ["O", "4c", 0.4817, 0.25, 0.2795]], "relaxed_in": "r²SCAN", "before_relaxation": {"source": "a measured one from the Crystallography Open Database", "space_group": "Pnma", "cell": {"a": 10.045, "b": 3.409, "c": 11.69}, "sites": [["Tl", "4c", 0.0775, 0.25, 0.391], ["Tl", "4c", 0.0788, 0.25, 0.8907], ["Sr", "4c", 0.2466, 0.25, 0.1504], ["O", "4c", 0.0864, 0.25, 0.5746], ["O", "4c", 0.289, 0.25, 0.8228], ["O", "4c", 0.3744, 0.25, 0.5223], ["O", "4c", 0.4812, 0.25, 0.279]]}}, "values": {"formation_energy_eV_per_atom": -1.486, "energy_above_hull_meV_per_atom": 0, "cohesive_energy_eV_per_atom": 3.96, "band_gap_eV": 0.47, "gap_is_direct": true, "least_direct_gap_eV": 0.47, "density_g_per_cm3": 9.15, "volume_Å3_per_atom": 14.52, "magnetic_order": "none", "formation_energy_with_spin_orbit_eV_per_atom": -1.46, "band_gap_with_spin_orbit_eV": 0.46, "least_direct_gap_with_spin_orbit_eV": 0.46, "dimensions_of_bonding": 3, "is_polar": false, "nearest_neighbours_Å": {"Tl–O": 2.16, "Sr–O": 2.57}, "neighbours": {"Tl1 and Tl2": "6 O at 2.16 to 2.41 Å [TlO₆ octahedron, uneven bonds, angles 82 to 109°]", "Sr": "8 O at 2.57 to 2.81 Å", "O1, O2 and O3": "3 Tl at 2.16 to 2.41 Å and 2 Sr at 2.57 to 2.65 Å", "O4": "3 Tl (1 at 2.22 and 2 at 2.25 Å) and 2 Sr at 2.78 and 2.81 Å"}, "shortest_distances_of_other_pairs_Å": {"Tl–Sr": 3.29, "Tl–Tl": 3.43, "Sr–Sr": 3.43}, "lowest_mixture_of_other_formulas": [{"formula": "Tl2Sr2O5", "space_group": "Cmc2_1", "share_of_atoms": 0.643, "formation_energy_eV_per_atom": -1.826, "structure_is_from": "the Materials Project"}, {"formula": "Tl2O3", "space_group": "Ia-3", "share_of_atoms": 0.357, "formation_energy_eV_per_atom": -0.783, "structure_is_from": "the Materials Project"}], "energy_above_that_mixture_meV_per_atom": -32}, "measured": ["Measured at an unlisted temperature: a = 10.045 Å, b = 3.409 Å and c = 11.690 Å (Acta Crystallographica C 48, 1747, 1992; COD 1001537). The relaxed volume is 1.6% larger. In the measured cell, the relaxed fractional coordinates put every atom within 0.03 Å of its measured place.", "Measured: volume 14.30 Å³/atom (diffraction).", "Measured: volume 14.27 Å³/atom (diffraction)."], "notes_on_the_results": {"notes": ["With a gap as narrow as this crystal's, r²SCAN can put the wrong valley lowest, as it does in Ge.", "Through its 6 O, Tl1 shares faces with 2 Sr, edges with 4 Tl, and corners with 4 Tl (Tl–O–Tl 114 to 130°) and 6 Sr. Through its 6 O, Tl2 shares edges with 4 Tl and 5 Sr, and corners with 4 Tl (Tl–O–Tl 114 to 130°) and 2 Sr. Through its 8 O, Sr shares faces with 2 Tl and 2 Sr, edges with 5 Tl, and corners with 8 Tl and 2 Sr.", "Only estimates put some other structures of this formula higher, so one may still be lower. They rest partly on a stored DFT result in ABINIT's r²SCAN, shifted by a fit to the scale of our DFT code's r²SCAN, and partly on a structure that a learned potential relaxed, and DFT didn't. The nearest are in space groups Cmcm and P2_1, and are estimated to lie about 15 and 130 meV per atom higher.", "The relaxed crystal is itself among the listed phases, one from the Materials Project, and the Materials Project or the COD lists a sample in its space group.", "No moments survive from a start with parallel spins.", "The band gap is direct, at Γ.", "Spin–orbit coupling changes the gap by at most a third, and on average narrows the direct gaps by under a third of the least one, so the bands are taken not to be inverted by it.", "In r²SCAN, a gap as narrow as this crystal's is often half the real one, or less."]}, "run_times": {"relaxation_and_ground_state": ["The learned potential PET-MAD, first guess at the structure, which DFT may not use (28 atoms): 10 s on 4 vCPUs (Intel Xeon).", "Our DFT code, r²SCAN single point, 2 runs (28 atoms): 14 s (24 k-points, spin-polarised) and 15 s (32 k-points) on 4 vCPUs.", "Our DFT code, r²SCAN single point (28 atoms, 96 k-points): 11 s on 16 vCPUs (AMD EPYC).", "Our DFT code, r²SCAN relaxation (28 atoms, 60 k-points, 5 steps): 43 s on 4 vCPUs (Intel Xeon 6975P-C).", "Our DFT code, r²SCAN single point with band energies (28 atoms, 81 k-points, bands at 84 k-points): 3 s on one H100 GPU.", "Our DFT code, r²SCAN single point with band energies (28 atoms, 81 k-points, bands at 4 k-points): 6 s on 16 vCPUs (AMD EPYC).", "Our DFT code, r²SCAN+SOC single point with band energies (28 atoms, 32 k-points, bands at 12 k-points): 37 s on 16 vCPUs (AMD EPYC).", "Our DFT code, r²SCAN+SOC single point with band energies (28 atoms, 32 k-points, with a search for the band edges over many further k-points): 4 s on one H100 GPU.", "Together these used 20 vCPU-minutes and 7 s of an H100."]}}